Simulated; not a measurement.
{"formula": "CaPt5Si3", "space_group": "Cmcm", "property": "orbital make-up of the electronic states", "method": {"name": "r²SCAN, with Löwdin's projections of the states", "program": "our DFT code", "known_error": "In our tests on 61 crystals, our DFT code and VASP agreed within 0.05 eV on a centre and 1 point on a share nine times in ten, but another choice of orbitals often changes a share by 10 to 60% of itself, and typically moves a centre by 0.1 eV, or by 0.3 for an early metal's d and 0.7 for a metal's p."}, "notes": ["Our DFT code projects the states on free atoms' orbitals, made orthogonal by Löwdin's method, and our own script averages over energy, so counts and shares are approximate.", "A shell's centre is the mean energy of the middle 80% of its filled states, over all its element's atoms, and its marks are the means around their 10% and 90% points. Its count includes its share of the bonds, so a formally empty shell has one too.", "Energies are from the Fermi level, and states are counted down to −12 eV, or −17 for Si 3p. A shell may have gaps between its marks, so its centre is a mean and needn't be a level. Weight in a distant band can pull a mark far out, and the centre too.", "Densities of states are of both spins, and are converged to about 5%, except beside narrow peaks and in dips. Those at the Fermi level are averaged over about 0.1 eV, so beside a steep edge they take in its tail.", "The rest of the states lies in shells that aren't named, such as most elements' outer s, or in no orbital, as between the atoms. Most metals' empty p shells aren't projected on, so their neighbours' counts and shares take in part of that weight.", "The empty d shell of Ca is projected on for the shares, and not for the counts.", "The d shell of Ca is wide enough to take in part of the neighbours' states, so its weight at the Fermi level can be too high.", "These states are calculated without spin–orbit coupling, which would split Pt 5d."], "values": {"filled_shells": {"Pt 5d": {"electrons_per_atom": 9.0, "centre_eV": -4.06, "lower_mark_eV": -6.7, "upper_mark_eV": -1.8}, "Si 3p": {"electrons_per_atom": 2.9, "centre_eV": -4.58, "lower_mark_eV": -7.7, "upper_mark_eV": -0.9}}, "states_at_the_fermi_level_per_eV_per_atom": 0.32, "mean_states_per_eV_per_atom_in_ranges_from_the_fermi_level": {"−1.5 to 0 eV": 0.42, "−0.3 to 0 eV": 0.34, "0 to 0.3 eV": 0.3, "0 to 1.5 eV": 0.29}, "shares_at_the_fermi_level_percent": {"Pt 5d": 43, "Si 3p": 33, "Ca 3d": 7, "the rest": 17}, "states_at_the_fermi_level_per_eV_per_atom_of_its_element": {"Ca 3d": 0.22, "Pt 5d": 0.25, "Si 3p": 0.32}}, "structure": {"cell": {"a": 3.916, "b": 12.455, "c": 12.648}, "sites": [["Ca", "4c", 0, 0.1521, 0.25], ["Pt", "4a", 0, 0, 0], ["Pt", "8f", 0, 0.208, 0.5786], ["Pt", "8f", 0, 0.449, 0.1446], ["Si", "4c", 0, 0.8839, 0.25], ["Si", "8f", 0, 0.386, 0.5407]], "relaxed_in": "r²SCAN", "starting_structure": "a calculated one from the Alexandria database"}, "ground_state": {"method": "r²SCAN", "program": "our DFT code", "energy_above_hull_meV_per_atom": 81, "magnetic_order": "none"}, "notes_on_the_results": {"notes": ["Within 1.5 eV of the Fermi level the density of states, per eV and atom and averaged over about 0.1 eV, is highest (0.77) at the lower end of that range. Within 1.5 eV of the Fermi level it is lowest (0.27) at the upper end of that range."]}, "run_times": {"this_property": ["Our DFT code, r²SCAN single point with density of states, 2 runs (18 atoms, 300 k-points, 1,944-point k-mesh for the density of states): 1.8 to 2.2 min each on 16 vCPUs (Intel Xeon).", "Of these, the runs added for the analysis of the shells (methods run: r²SCAN) used 35 vCPU-minutes.", "Of these, the runs added for the analysis of the Fermi level (methods run: r²SCAN) used 29 vCPU-minutes.", "A calculation may also rest on runs that weren't added for it."]}}